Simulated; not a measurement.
{"formula": "Nb3V3Rh2", "space_group": "Pmm2", "property": "plasma frequency and Fermi velocity", "method": {"name": "r²SCAN", "program": "The DFT code and BoltzTraP2 26.3.1", "known_error": "In our tests on 28 metals, its plasma frequencies missed the measured ones by 13% in the median and were mostly too high, most of all in the magnets Fe and FeSn, at 1.7 and 2.6 times the measured."}, "notes": ["BoltzTraP2 interpolated the bands from 686 irreducible k-points. The sums over the Fermi surface are at 300 K, without spin–orbit coupling. The plasma frequency is Drude's, unscreened. All electrons are taken to have one mean free path λ, which isn't calculated. Correlations that make electrons heavier are left out."], "values": {"plasma_frequency_eV": 3.55, "rms_fermi_velocity_1e5_m_per_s": 3.59, "resistivity_times_mean_free_path_1e-16_ohm_m2": 14.8, "lowest_plasma_frequency_eV": 3.37, "highest_plasma_frequency_eV": 3.75, "resistivity_times_mean_free_path_along_best_axis_1e-16_ohm_m2": 13.8, "resistivity_times_mean_free_path_along_worst_axis_1e-16_ohm_m2": 15.9}, "structure": {"cell": {"a": 4.939, "b": 5.013, "c": 4.945}, "sites": [["Nb", "1a", 0, 0, 0], ["Nb", "2h", 0.5, 0.2516, 0.2631], ["V", "1a", 0, 0, 0.5061], ["V", "2f", 0.248, 0.5, 0.7556], ["Rh", "1b", 0, 0.5, 0.2616], ["Rh", "1c", 0.5, 0, 0.7562]], "relaxed_in": "r²SCAN", "starting_structure": "a calculated one from the Open Quantum Materials Database"}, "ground_state": {"method": "r²SCAN", "program": "dft", "energy_above_hull_meV_per_atom": 69, "magnetic_order": "none"}, "notes_on_the_results": {"notes": ["The plasma frequency is 3.75 eV along b, 3.53 along c and 3.37 along a, with a root mean square of 3.55. On their own k-mesh, these sums have 0.57 states per eV and atom at the Fermi level.", "The resistivity times λ is 13.8 × 10⁻¹⁶ Ω m² along b, 15.0 along c and 15.9 along a, with a harmonic mean of 14.8."]}, "run_times": {"this_property": ["r²SCAN single point with band energies (8 atoms, 360 k-points, bands at 112 k-points): 32 s on 4 vCPUs (Intel Xeon).", "r²SCAN single point with band energies, 4 runs (8 atoms, 360 k-points): from 13 s (bands at 288 k-points) to 19 s (bands at 320 k-points) on 16 vCPUs, summing to 59 s.", "BoltzTraP2, band interpolation and Boltzmann transport, 3 runs (8 atoms): from 3 s (8 bands, 112 irreducible k-points) to 5 s (10 bands, 686 irreducible k-points) on 4 vCPUs (AMD EPYC), summing to 12 s.", "Together these used 19 vCPU-minutes."]}}